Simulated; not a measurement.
{"formula": "Sr2Mg2P3", "space_group": "C2/m", "property": "band gap", "method": {"name": "HSE06, without phonons or spin–orbit coupling, but for the values that name the coupling", "program": "dft", "known_error": "In our tests on 150 semiconductors to which it gave 1 to 4 eV, HSE06 missed the measured gap by 0.3 eV on average, and was up to about 1 eV too narrow in ionic ones."}, "notes": ["HSE06's band edges were sought on its k-mesh, at points where the ground state's bands lie at or near their edges, and where its own levels pointed to a narrower gap. So a place that symmetry doesn't fix is usually taken from those bands, and is only rough.", "Coordinates of k are in the reciprocal axes of the conventional cell."], "values": {"band_gap_eV": 1.1, "gap_type": "indirect", "valence_top_at": "zone-boundary point k = (1, 0, 0)", "conduction_bottom_at": "zone-boundary point k = (1, 0, −0.5)", "least_direct_gap_eV": 1.21, "least_direct_gap_at": "near k = (0.73, 0, −0.13)", "band_gap_with_spin_orbit_eV": 1.1}, "structure": {"cell": {"a": 16.12, "b": 4.31, "c": 12.034, "beta": 126.3}, "sites": [["Sr", "4i", 0.1151, 0, 0.4643], ["Sr", "4i", 0.2285, 0, 0.8295], ["Mg", "4i", 0.0883, 0, 0.1552], ["Mg", "4i", 0.4604, 0, 0.1834], ["P", "4i", 0.1152, 0, 0.9633], ["P", "4i", 0.3481, 0, 0.6992], ["P", "4i", 0.4326, 0, 0.3856]], "relaxed_in": "r²SCAN", "starting_structure": "a calculated one from the Alexandria database"}, "ground_state": {"method": "r²SCAN", "program": "dft", "energy_above_hull_meV_per_atom": 32, "band_gap_eV": 0.75, "magnetic_order": "none"}, "notes_on_the_results": {"notes": ["Spin–orbit coupling doesn't change the gap in r²SCAN on this structure, and so is taken not to change HSE06's."]}, "run_times": {"this_property": ["HSE06 single point with band energies (14 atoms, 54 k-points, bands at 9 k-points): 35 s on 16 vCPUs (AMD EPYC).", "r²SCAN+SOC single point with band energies (14 atoms, 54 k-points, with a search for the band edges over many further k-points): 16 s on 16 vCPUs (AMD EPYC).", "Together these used 14 vCPU-minutes.", "Of these, the runs added for a study of the band edges with spin–orbit coupling (methods run: r²SCAN+SOC) used 4.3 vCPU-minutes.", "A calculation may also rest on runs that weren't added for it."]}}